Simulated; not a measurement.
{"step": "SiClI3* → SiClI2* + I*", "face": "hexagonal MoSi₂(10-11)", "about": "Part of a network of reactions for the thermal atomic layer deposition of MoSi2 on itself. The slab was cut from the crystal at rev-vdW-DF2's lattice (a = 4.612, c = 6.600 Å), and is 6.8 Å thick, with its lowest 45% of atoms held and Si outermost. In rev-vdW-DF2 it had the lowest surface energy, by only 0.7%, of 24 endings of 6 low-index faces that aren't polar, each in its smallest cell, at chemical potentials midway between those of the film's equilibria with its two neighbouring solids. In rev-vdW-DF2's tests of this slab with Cl, CO and an adatom, a finer k-mesh than the energies' moved an energy of adsorption by up to 0.02 eV (1.5%), a wider cell (where the site was the same) by 0.02 eV (1.3%), and more held layers by 0.03 eV (2.0%), where the percentages are of those energies' mean size. The solid MoSi2 of a cycle's reactions is the usual form, against which this one's static energy is +0.028 eV an atom in rev-vdW-DF2. The film is taken to be this form of the crystal, though it may grow in another, or be amorphous.", "method": "Plane-wave PAW DFT in our DFT code. rev-vdW-DF2 made the structures and vibrations, from starts that learned potentials proposed, and r²SCAN+rVV10, optB88-vdW and RPBE are single points on those structures. optB88-vdW is close kin to rev-vdW-DF2, so their agreement shows little, and RPBE has no dispersion, so it binds large fragments too weakly. A star marks what is adsorbed. Each fragment is alone in its cell on a clean face, where a film that grows is crowded and rough. Energies are electronic, with no zero-point energy unless they say so. The slab is Mo18Si42, with its lowest 27 atoms held, in a cell of 1.07 nm² by 25 Å, with a dipole correction. Its k-mesh is 2×2 shifted for structures and 3×3 for energies, which are extrapolated from a Gaussian smearing of 0.2 eV. Each energy had a search for lower electronic states. rev-vdW-DF2's also tested for a magnet, and the other methods have spin only where it found one. Wavenumbers are with the slab held still, so by the reduced mass the stretch of a bond to one of its atoms is too low, by up to about half where that atom is much the lighter. Reactants and products are each at their lowest found, and apart, from runs that aren't among those timed here. For a metal complex that any cycle doses, a whole silane, H2, O2, O3 and N2O, that is only among the forms in which it lands from the gas. Free molecules and solids were relaxed in rev-vdW-DF2 too, in cells and meshes of their own, and each method has one cutoff for them and the slab. Atoms count as bonded within 1.22 times the sum of their covalent radii plus 0.1 Å, and hollows of different stacking aren't told apart.", "search": "The learned potential PET-MAD began 18 scans and 40 guesses with the bonds half made, and refined the lowest, which it also tried at 24 other places. Another learned potential climbed from 32 copies of the lowest tops. DFT tried 2 of the lowest paths, and a lower one may exist. Moves between sites and conformers are taken to be faster than the step. One calculator jumped between all these structures, which is the likely cause of any warning on its trajectory's energy.", "known_errors": ["Against 15 barriers of small molecules on Ru, Rh, Ir and NiAl, derived from measurements (three are those of functionals that match molecular beams, one of them RPBE), the mean absolute error was 0.41 eV (46% of the mean size) in rev-vdW-DF2, 0.50 (55%) in r²SCAN+rVV10, 0.35 (39%) in optB88-vdW and 0.16 (18%) in RPBE. On average rev-vdW-DF2 put the 7 from the gas 0.56 eV (77%) too low, the 5 splittings on the surface 0.29 eV (31%) too low and the 3 recombinations 0.28 eV (22%) too high. In rev-vdW-DF2, 29 differences between them of over 0.2 eV (0.87 on average) were 58% off, and 86% had the right sign. So rev-vdW-DF2 missed our pass mark (0.2 eV and 25%, with differences under 50% off and 85% right in sign). RPBE met it. Trends between faces are barely tested. No measured case had a halogen, a precursor or a large ligand, or was on Mo or a silicide.", "A random 162 steps were searched again on PET-MAD alone, about three times as hard and from another seed. In rev-vdW-DF2 its top was over 0.1 eV lower (about 14% of a typical barrier) in 24, and that much higher in 11. Only 10 of the lower ones were converged saddles that lead to the products, and those were at most 0.5 eV lower.", "As a test of the program alone, VASP made r²SCAN+rVV10 single points on the same structures for 1099 steps of smaller fragments without spin. Its barriers differed from our DFT code's by a mean 0.004 eV (0.6% of their mean size), and by at most 0.03."], "outcome": "The top is a saddle that was converged on DFT's forces, with a negative curvature along its mode. DFT relaxations from its two sides gave the structures before and after it. Those could stop at 0.05 eV/Å, so either may be a shelf and no true minimum.", "top_above_the_reactants_eV": {"rev-vdW-DF2": 0.26, "r²SCAN+rVV10": 0.33, "optB88-vdW": 0.29, "RPBE": 0.35, "range": "0.09 eV, 29% of their mean size (0.07 eV without RPBE)"}, "top_above_the_free_molecule_eV": {"rev-vdW-DF2": -0.45, "r²SCAN+rVV10": -0.39, "optB88-vdW": -0.56, "RPBE": 0.67, "range": "1.23 eV, 238% of their mean size (0.17 eV without RPBE)", "signs": "differ, but only by RPBE's"}, "reaction_energy_eV": {"rev-vdW-DF2": -1.45, "r²SCAN+rVV10": -1.63, "optB88-vdW": -1.35, "RPBE": -0.8, "range": "0.83 eV, 63% of their mean size (0.28 eV without RPBE)", "signs": "agree"}, "rates": {"about": "By transition-state theory, at kT/h over the highest in free energy of the top and the two sides, with no tunnelling, diffusion or count of equivalent paths. Where two fragments meet, a constant is per site, and is to be multiplied by both coverages. The adsorbate's atoms vibrate harmonically on a rigid slab, with imaginary modes and those under 50 cm⁻¹ raised to that, which understates the entropy of what is loosely bound.", "°C": [200, 300, 400], "forward": {"rev-vdW-DF2_zero_point_change_to_the_top_eV": -0.01, "rev-vdW-DF2_prefactor_over_the_top_at_300_°C_per_s": "2.7e+12", "log10_rate_constant_per_s": {"rev-vdW-DF2": [9.7, 10.2, 10.6], "r²SCAN+rVV10": [9.0, 9.7, 10.1], "optB88-vdW": [9.4, 10.0, 10.4], "RPBE": [8.8, 9.5, 9.9], "range": [0.9, 0.7, 0.7], "range_without_RPBE": [0.7, 0.5, 0.5]}}, "backward": {"rev-vdW-DF2_zero_point_change_to_the_top_eV": 0.0, "rev-vdW-DF2_prefactor_over_the_top_at_300_°C_per_s": "5.3e+12", "log10_rate_constant_per_s": {"rev-vdW-DF2": [-5.5, -2.3, -0.1], "r²SCAN+rVV10": [-8.1, -4.5, -1.9], "optB88-vdW": [-4.7, -1.7, 0.5], "RPBE": [0.5, 2.6, 4.1], "range": [8.6, 7.1, 6.0], "range_without_RPBE": [3.4, 2.8, 2.4]}}, "from_the_gas": {"about": "Of an ideal gas that is trapped at every collision, and then either leaves or takes this step, on 15 sites a nm².", "collisions_per_site_and_s_at_10_Pa": [3800.0, 3500.0, 3200.0], "log10_chance_per_collision": {"rev-vdW-DF2": [-0.8, -1.4, -1.8], "r²SCAN+rVV10": [-1.4, -1.9, -2.2], "optB88-vdW": [-0.2, -0.6, -1.1], "RPBE": [-12.7, -11.3, -10.2], "range": [12.5, 10.7, 9.1], "range_without_RPBE": [1.2, 1.3, 1.1]}}}, "in_rev-vdW-DF2": {"apart": {"SiClI3*": "no bond to the slab", "SiClI2*": "Si to 1 Si; I to 1 Mo and 1 Si", "I*": "I to 1 Mo and 1 Si"}, "along_the_path": {"before": {"eV_against_the_top_on_the_structures_mesh": -0.25, "parting_Si2–I5_Å": 2.44, "bonded": "no bond to the slab"}, "top": {"eV_against_the_top_on_the_structures_mesh": 0.0, "parting_Si2–I5_Å": 2.6, "bonded": "I to 1 Mo and 1 Si"}, "after": {"eV_against_the_top_on_the_structures_mesh": -1.27, "parting_Si2–I5_Å": 3.69, "bonded": "Si to 1 Si; I to 1 Mo and 1 Si"}}, "at_the_top": {"bonds_to_the_slab_Å": {"I5–Si(s)": [2.95], "I5–Mo(s)": [3.26]}, "own_bonds_Å": {"Cl1–Si2": 2.07, "Si2–I3": 2.48, "Si2–I4": 2.47, "Si2–I5": 2.6}, "bader_charge_e": -0.13, "bader_charges_e": {"Cl1": -0.71, "Si2": 1.61, "I3": -0.39, "I4": -0.4, "I5": -0.23}, "work_function_eV": {"clean": 5.07, "with_it": 5.05}, "d_band_centre_of_the_bonded_atoms_when_clean_eV": -0.1, "largest_move_of_a_slab_atom_Å": 0.39, "wavenumbers_cm-1": "7 15 17 25 26 33 64 74 82 96 112 166 327 371 519", "structure_Å": "Cl1 0.00 0.00 5.47; Si2 0.51 -0.72 3.60; I3 2.37 0.66 2.68; I4 1.22 -3.07 3.79; I5 -1.53 -0.63 1.99; Mo(s) -1.25 0.21 -1.15; Si(s) -3.68 -1.24 0.05"}}, "notes": ["SiClI3* is taken as it lands from the gas, with no full bond from its Si to the slab. A form with one may be much lower, and may be the one in which it lands on another face.", "In RPBE the reactant lies above the free molecule at this structure, so that method's rates here mean little."], "doubts": ["Some of these results are doubtful; see the notes after them."], "notes_on_the_results": {"doubts": ["SiClI2* moves an atom of the slab by 1.09 Å, so it doesn't simply lie on the face as that was cut.", "I* moves an atom of the slab by 0.85 Å, so it doesn't simply lie on the face as that was cut.", "On a rigid slab the saddle has no imaginary mode, so its lowest one is left out of the rates."]}, "run_times": ["a search for a fragment's poses with the learned potential PET-MAD (65 atoms): 462 s on 16 vCPUs (Intel Xeon).", "a search for a step's saddles with the learned potential PET-MAD (65 atoms): 774 s on 16 vCPUs (AMD EPYC).", "rev-vdW-DF2 search for a saddle and its ends in our DFT code, with the learned potential PET-MAD choosing the steps, 2 runs (65 atoms): 161 to 2,158 s each on 16 vCPUs (AMD EPYC, Intel Xeon).", "rev-vdW-DF2 relaxation of a slab in our DFT code (60 atoms): 35 s on 16 vCPUs (Intel Xeon).", "rev-vdW-DF2 single point on a slab in our DFT code, with a search for lower electronic states, 3 runs (60 to 65 atoms): 21 to 161 s each on 16 vCPUs (AMD EPYC, Intel Xeon).", "r²SCAN+rVV10 single point on a slab in our DFT code, with a search for lower electronic states, 2 runs (60 to 65 atoms): 94 to 148 s each on 16 vCPUs (Intel Xeon).", "optB88-vdW single point on a slab in our DFT code, with a search for lower electronic states, 2 runs (60 to 65 atoms): 38 to 48 s each on 16 vCPUs (AMD EPYC, Intel Xeon).", "RPBE single point on a slab in our DFT code, with a search for lower electronic states, 2 runs (60 to 65 atoms): 30 to 33 s each on 16 vCPUs (Intel Xeon).", "searches for saddles and their ends with a learned potential, and not DFT (65 atoms): 17 s on one shared H100.", "rev-vdW-DF2 force constants of an adsorbate by finite differences in our DFT code (65 atoms): 378 s on 16 vCPUs (AMD EPYC)."]}